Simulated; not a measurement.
{"formula": "Mg2AlSn", "space_group": "I4/mmm", "property": "relaxed structure and formation energy", "method": {"name": "r²SCAN", "program": "dft", "known_error": "On alloys and other crystals with few anions or none in our tests, it missed measured formation enthalpies by 0.05 eV per atom and volumes by 1.5% on average. Its competing phases and elements may have used any of our builds. Put on one zero, their energies agreed within 0.13 meV per atom in nine of ten, but about one magnetic run in fifty ended in another state."}, "notes": ["A learned potential took the relaxation's first steps, and DFT finished it. No distortion of lower symmetry was looked for, except any that an order of spins or orbitals brings, so the crystal may be unstable against one.", "The values with spin–orbit coupling rest on a further run, with no atom moved. All the others leave it out.", "The hull is built from a list of measured and predicted phases of these elements, in the same method. Most of those were relaxed by a learned potential and then loosely by DFT, which in a few left the potential's cell as it was.", "The states at the Fermi level are averaged over about 0.1 eV.", "The formation energy is relative to hcp Mg, fcc Al and grey Sn.", "Our list of phases has no other structure of this formula, so none was compared.", "r²SCAN puts grey tin, the reference for Sn, about 0.1 eV per atom too far below white tin, the metal (against the real difference in Mehl et al., arXiv:2010.07168). So a metal's formation energy can be about 0.1 eV too high for each Sn atom, as our fit to measured intermetallics also finds, with a wide scatter. That changes its energy above the hull only where elemental Sn is a competing phase."], "values": {"formation_energy_eV_per_atom": -0.025, "energy_above_hull_meV_per_atom": 170, "cohesive_energy_eV_per_atom": 2.59, "band_gap_eV": 0.0, "states_at_fermi_level_per_eV_per_atom": 0.36, "unenhanced_sommerfeld_coefficient_mJ_per_K2_per_mol_of_atoms": 0.84, "density_g_per_cm3": 3.85, "volume_Å3_per_atom": 20.93, "magnetic_order": "none", "formation_energy_with_spin_orbit_eV_per_atom": -0.024, "band_gap_with_spin_orbit_eV": 0.0, "states_at_fermi_level_with_spin_orbit_per_eV_per_atom": 0.36, "dimensions_of_bonding": 3, "is_polar": false, "nearest_neighbours_Å": {"Mg–Al": 3.09, "Mg–Sn": 3.09}, "neighbours": {"Mg": "4 Al at 3.09 Å, 4 Sn at 3.09 Å and 4 Mg at 3.11 Å [cuboctahedron]", "Al": "8 Mg at 3.09 Å and 4 Sn at 3.11 Å [cuboctahedron]", "Sn": "8 Mg at 3.09 Å and 4 Al at 3.11 Å [cuboctahedron]"}, "lowest_mixture_of_other_formulas": [{"formula": "Mg2Sn", "space_group": "Fm-3m", "share_of_atoms": 0.75, "formation_energy_eV_per_atom": -0.26, "structure_is_from": "the Materials Project"}, {"formula": "Al", "share_of_atoms": 0.25}], "energy_above_that_mixture_meV_per_atom": 170}, "structure": {"cell": {"a": 4.398, "c": 8.66}, "sites": [["Mg", "4d", 0, 0.5, 0.25], ["Al", "2a", 0, 0, 0], ["Sn", "2b", 0, 0, 0.5]], "relaxed_in": "r²SCAN", "before_relaxation": {"source": "a calculated one from the Alexandria database", "space_group": "I4/mmm", "cell": {"a": 4.475, "c": 8.596}, "sites": [["Mg", "4d", 0, 0.5, 0.25], ["Al", "2a", 0, 0, 0], ["Sn", "2b", 0, 0, 0.5]]}}, "notes_on_the_results": {"notes": ["No lower state came from starting with parallel or opposed spins."]}, "run_times": {"relaxation_and_ground_state": ["The learned potential PET-MAD, first guess at the structure, which DFT may not use (4 atoms): 7 s on 4 vCPUs (AMD EPYC).", "r²SCAN single point, 9 runs: from 4 s (4 atoms, 400 k-points, spin-polarised, light settings) to 17 s (8 atoms, 216 k-points, spin-polarised, light settings) on 4 vCPUs (Intel Xeon), summing to 62 s.", "r²SCAN single point (8 atoms, 256 k-points, spin-polarised, light settings): 5 s on 16 vCPUs (Intel Xeon).", "r²SCAN relaxation (4 atoms, 432 k-points, 5 steps): 7 s on 4 vCPUs (Intel Xeon).", "r²SCAN relaxation (4 atoms, 15×15×15 k-mesh, 9 steps): 11 s on 16 vCPUs (Intel Xeon).", "r²SCAN single point with band energies (4 atoms, 600 k-points, bands at 307 k-points): 11 s on 4 vCPUs (Intel Xeon).", "r²SCAN single point with density of states (4 atoms, 2,025 k-points): 10 s on 4 vCPUs (Intel Xeon).", "r²SCAN+SOC single point with density of states (4 atoms, 2,025 k-points): 14 s on 16 vCPUs (Intel Xeon).", "Together these used 14 vCPU-minutes."]}}